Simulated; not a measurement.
{"formula": "Sr7GeN6", "space_group": "Pbcn", "property": "point defect", "of": {"defect": "S on N's site", "site": ["N", "8d", 0.1661, 0.0945, 0.9975]}, "method": {"name": "r²SCAN supercell at one k-point, searched from several starting structures in PBEsol, relaxed in VASP, given its energies by single points in our DFT code, corrected for its size, and set against HSE06's band edges", "program": "VASP 6.6.1 for the supercells' structures, with our DFT code for their energies, our DFT code for the band edges and the permittivity, and pydefect 0.10.1 for the correction", "known_error": "Twenty donors' levels were 0.15 eV from measured ones on average, but the seven deeper than 0.1 eV were 0.4 off and the worst 1.4; formation energies were 0.5 eV off for Schottky and Frenkel pairs, nearly all in halides, and a like calculation of neutral oxygen vacancies was 0.8 eV off. All those tests but the oxygen vacancies' had VASP's energies for the supercells, and not our DFT code's. The cells weren't relaxed again in our DFT code, which would usually change the energies only slightly."}, "notes": ["Charges from +1 to −1 were calculated, in a supercell of 112 atoms whose images lie 13.1 Å apart. There, at one mean-value k-point, away from Γ, VASP relaxed twelve defect structures with PBEsol, and then, with r²SCAN, the best at each charge that the defect held. A relaxation stops, often at its first step in the second functional, once it is predicted to gain under 4 meV more in the first or 8 meV in the second, and that gain is counted. One that runs out of steps may have up to 50 meV left. The size correction (after Kumagai and Oba) uses a static permittivity of 17 to 20 by axis. Of three sites it is on the one that is lowest at a charge of +1, by 0.63 and 0.97 eV in PBEsol. Its other charges were started only there, and on another site its levels may differ.", "Aligned by the mean electrostatic potential, HSE06's valence-band top lies 0.53 eV below r²SCAN's, and its conduction-band bottom 0.03 eV below r²SCAN's, whose gap is 1.65 eV with the supercell's settings. Unless it is said below, a deep level stays put while those edges move, so its depth changes by that edge's shift.", "Only the nearest neighbours are listed, so longer bonds may be left out.", "The remaining notes are on the crystal's structure and ground state.", "The gap in r²SCAN is typically 20 to 30% too narrow, by our tests."], "caution": "Some of these results are doubtful; see the notes after them.", "structure": {"cell": {"a": 11.555, "b": 6.565, "c": 13.832}, "sites": [["Sr", "4c", 0, 0.0624, 0.25], ["Sr", "8d", 0.0383, 0.2367, 0.5211], ["Sr", "8d", 0.205, 0.3914, 0.1228], ["Sr", "8d", 0.2253, 0.3555, 0.8741], ["Ge", "4c", 0, 0.5725, 0.25], ["N", "8d", 0.0448, 0.4043, 0.3559], ["N", "8d", 0.1264, 0.2572, 0.7091], ["N", "8d", 0.1661, 0.0945, 0.9975]], "relaxed_in": "r²SCAN", "starting_structure": "a measured one from the Crystallography Open Database"}, "values": {"host_band_gap_eV": 2.15, "stable_charges": [1, 0], "further_charges_may_be_stable": true, "transition_levels": [{"charges": "+1/0", "above_valence_band_eV": 2.14, "below_conduction_band_eV": 0.01, "kind": "shallow donor"}], "formation_energy_with_fermi_level_at_valence_band_top_eV": {"+1": -0.56, "0": 1.58}, "formation_energy_with_fermi_level_in_mid_gap_eV": 0.51, "growth_for_these_energies": {"chemical_potentials_from_elements_at_0_K_eV": {"S": -4.39, "N": -0.97}, "in_equilibrium_with": ["solid Sr₂N from the Materials Project", "solid SrS from the Materials Project", "solid Sr₃GeN₃ from OQMD"]}}, "ground_state": {"method": "r²SCAN", "program": "our DFT code", "energy_above_hull_meV_per_atom": 0, "magnetic_order": "none"}, "notes_on_the_results": {"notes": ["The formation energies and levels are from single points in our DFT code with r²SCAN, at the same k-point, on the structures that VASP relaxed: the perfect cell's and the defect's at a charge of +1. The elements' energies are our DFT code's too, as the chemical potentials are. The structures, the spins, the orbitals that decide which states count and the band masses are VASP's. So are r²SCAN's own gap and band edges above.", "The level (+1/0) is shallow: no deeper state of its electron was found by a search that began in PBEsol, and a hydrogen-like model with a calculated band mass of 0.31 free-electron masses binds it by roughly 0.012 eV.", "At a charge of +1, it has 6 Sr at 2.83 to 2.91 Å, where N had 6 Sr at 2.51 to 2.65 Å.", "By these energies the crystal can't form from N₂ at 1000 K and 1 bar (−1.03 eV for N), so the growth that needs the least of that gas is taken, whether or not it is the best.", "At a charge of −1 the extra electrons spread widely from each of the search's usual starting structures that settled in PBEsol, whose conduction band lies too low. So four distorted starting structures were relaxed again at a k-point where that band lies 0.57 eV higher. None gave a settled structure with those electrons localised in the gap. A DX centre isn't ruled out.", "With the Fermi level less than 0.56 eV above the valence-band top its energy is below zero, so it would form until it had pushed the Fermi level back."]}, "run_times": {"this_property": ["Our DFT code, r²SCAN single point (56 atoms, 8 k-points): 30 s on 4 vCPUs (AMD EPYC).", "Our DFT code, HSE06 single point with band energies (56 atoms, 6 k-points, bands at 1 k-point): 3.9 min on 32 vCPUs (AMD EPYC).", "Our DFT code, r²SCAN single point with band energies (56 atoms, 45 k-points, bands at 4 k-points): 21 s on 16 vCPUs (AMD EPYC).", "Our DFT code, r²SCAN DFPT Γ-point phonons, permittivity and Born charges with their ground state (56 atoms, 16 k-points, further k-points of its own for the field's response): 6.5 min on 16 vCPUs (AMD EPYC).", "pydefect, finite-size charge corrections, 11 runs: 2 to 3 s each on 4 vCPUs (AMD EPYC), summing to 25 s.", "Our DFT code, r²SCAN single point, 2 runs (112 atoms, 1 k-point): 71 s and 4.3 min (charged cell) on 4 vCPUs (Intel Xeon).", "Its runs, timed or not, include those on the perfect crystal, and any on an element, but not those behind its hull of competing phases."]}}